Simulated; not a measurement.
{"formula": "NaAgO", "space_group": "I4/mmm", "property": "dielectric response", "method": {"name": "r²SCAN perturbation theory, at 0 K", "program": "dft", "known_error": "In our tests against measurements, in r²SCAN, electronic permittivities under 5, in transition metals' compounds, were typically 10% off (4 crystals), and static ones under 20 were 4% off (85, mostly measured at room temperature)."}, "notes": ["The indices and the reflectance, at normal incidence, hold well below the gap and above the vibrations, and the polarisability is by Clausius and Mossotti's relation. A single permittivity is a mean over directions, and the single index and the reflectance follow from the mean electronic permittivity. The principal indices are listed lowest first, and the birefringence is their spread.", "Tensors have x along a and y in the plane of a and b, and a Born tensor is that of the atom at its site's listed position, with a row for each direction of the field.", "The listed frequencies are harmonic, at Γ and transverse, with each degenerate set given once. Stability away from Γ wasn't calculated.", "The remaining notes are on the crystal's structure and ground state.", "r²SCAN puts Cu's and Ag's filled d levels too high, so such a compound's gap is typically 0.8 to 1.5 eV too narrow, and can close."], "caution": "Some of these results are doubtful; see the notes after them.", "structure": {"cell": {"a": 9.426, "c": 4.6}, "sites": [["Na", "8i", 0.3405, 0, 0], ["Ag", "8h", 0.3421, 0.3421, 0], ["O", "8j", 0.1903, 0.5, 0]], "relaxed_in": "r²SCAN", "starting_structure": "a measured one from the Crystallography Open Database"}, "values": {"static_permittivity": 6.17, "electronic_permittivity": 4.29, "ionic_permittivity": 1.88, "refractive_index": 2.07, "principal_refractive_indices": [1.917, 2.144, 2.144], "birefringence": 0.227, "reflectance_below_the_gap": 0.122, "electronic_polarisability_Å3_per_formula_unit": 6.38, "static_permittivity_tensor": [[6.91, 0, 0], [0, 6.91, 0], [0, 0, 4.68]], "electronic_permittivity_tensor": [[4.6, 0, 0], [0, 4.6, 0], [0, 0, 3.67]], "born_charges_e": [{"site": "Na", "mean": 1.08, "tensor": [[0.89, 0, 0], [0, 1.26, 0], [0, 0, 1.1]]}, {"site": "Ag", "mean": 0.56, "tensor": [[0.93, -0.88, 0], [-0.88, 0.93, 0], [0, 0, -0.16]]}, {"site": "O", "mean": -1.65, "tensor": [[-1.59, 0, 0], [0, -2.41, 0], [0, 0, -0.95]]}], "infrared_active_frequencies_cm-1": [110, 153, 171, 209, 352, 446, 496], "permittivity_that_each_adds": [0.07, 0.07, 0.18, 0.54, 0.27, 0.11, 0.65], "other_optical_frequencies_cm-1": [59, 64, 71, 85, 94, 101, 170, 171, 199, 211, 212, 232, 344, 347, 469, 475, 493, 513], "highest_polar_longitudinal_frequency_cm-1": 551}, "ground_state": {"method": "r²SCAN", "program": "dft", "energy_above_hull_meV_per_atom": 0, "magnetic_order": "none"}, "notes_on_the_results": {"notes": ["The k-mesh may be coarse for the vibrations. It wasn't refined further, since a small error in their forces would change the static permittivity by under 4%.", "Of the 1.88 that the ions add to the mean permittivity, 0.65 comes from the vibration at 496 cm⁻¹ (kinetic energy 82% O and 17% Ag), 0.54 from that at 209 cm⁻¹ (83% Na and 15% Ag) and 0.27 from that at 352 cm⁻¹ (69% O and 31% Na). The lowest vibration that adds 0.1 or more is at 171 cm⁻¹ (83% Na and 15% Ag), and adds 0.18. The polar vibrations' mean frequency, weighted by what each adds and taken over inverse squares, is 261 cm⁻¹. That leaves out those under 153 cm⁻¹, which together add only 0.07.", "The lowest optical vibration's kinetic energy is 90% Ag, and the highest one's 100% O.", "The structure's symmetry forbids piezoelectricity."]}, "run_times": {"this_property": ["r²SCAN DFPT Γ-point phonons, permittivity and Born charges with their ground state (12 atoms, 81 k-points, further k-points of its own for the field's response): 34 s on 16 vCPUs (AMD EPYC)."]}}